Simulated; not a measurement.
{"formula": "MgZnTe2", "space_group": "Pna2_1", "property": "band gap", "method": {"name": "HSE06, without phonons or spin–orbit coupling, but for the values that name the coupling", "program": "dft", "known_error": "In our tests on 150 semiconductors to which it gave 1 to 4 eV, HSE06 missed the measured gap by 0.3 eV on average, and was up to about 1 eV too narrow in ionic ones."}, "notes": ["The change that spin–orbit coupling makes to the gap is from HSE06 made self-consistent with it.", "In our tests on 16 gaps under 4 eV, HSE06 with the coupling was 0.2 eV narrower than measured on average, and it can be 1 eV narrower in an ionic crystal."], "values": {"band_gap_eV": 2.84, "gap_type": "direct", "valence_top_at": "Γ", "conduction_bottom_at": "Γ", "least_direct_gap_eV": 2.84, "band_gap_with_spin_orbit_eV": 2.54, "least_direct_gap_with_spin_orbit_eV": 2.54}, "structure": {"cell": {"a": 7.643, "b": 8.867, "c": 7.255}, "sites": [["Mg", "4a", 0.0863, 0.1233, 0], ["Zn", "4a", 0.0795, 0.6258, 0.0014], ["Te", "4a", 0.0734, 0.6169, 0.3659], ["Te", "4a", 0.0925, 0.1337, 0.3842]], "relaxed_in": "r²SCAN+rVV10", "starting_structure": "a calculated one from the Alexandria database"}, "ground_state": {"method": "r²SCAN+rVV10", "program": "dft", "energy_above_hull_meV_per_atom": 17, "band_gap_eV": 2.49, "band_gap_with_spin_orbit_eV": 2.24, "magnetic_order": "none"}, "run_times": {"this_property": ["HSE06 single point with band energies (16 atoms, 24 k-points, bands at 4 k-points): 38 s on 16 vCPUs (AMD EPYC).", "HSE06 single point (16 atoms, 8 k-points): 17 s on 16 vCPUs (AMD EPYC).", "HSE06+SOC single point (16 atoms, 8 k-points): 99 s on 16 vCPUs (AMD EPYC).", "Together these used 41 vCPU-minutes."]}}